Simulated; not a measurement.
{"formula": "CaCoSi", "space_group": "P4/nmm", "property": "vacancy", "of": {"defect": "Si vacancy", "charge": 0}, "method": {"name": "r²SCAN+rVV10 supercell, relaxed in a fixed cell", "program": "dft", "known_error": "In 25 pure metals the vacancy's energy was 0.3 eV from the measured one on average and up to 1.1 eV off; no alloy or metallic compound was checked, and of magnetic compounds only two oxides, whose O vacancies were 0.3 and 0.9 eV too high."}, "notes": ["It is in a supercell of 48 atoms that repeats every 10.8 Å.", "In the compound the chemical potential of Si is at most its element's, and wherever it is lower, the vacancy costs less by as much.", "The remaining notes are on the crystal's structure and ground state.", "r²SCAN puts the magnetic metals Cr, Fe and Co too low in energy beside many of their compounds, so one that has been made can seem unstable, most of all where that element is among its competing phases."], "caution": "Some of these results are doubtful; see the notes after them.", "structure": {"origin_choice": 2, "cell": {"a": 3.861, "c": 7.549}, "sites": [["Ca", "2c", 0.25, 0.25, 0.3159], ["Co", "2a", 0.75, 0.25, 0], ["Si", "2c", 0.25, 0.25, 0.845]], "relaxed_in": "r²SCAN+rVV10", "starting_structure": "a calculated one from the Materials Project"}, "values": {"formation_energy_with_its_atom_put_in_its_element_eV": 3.57, "the_same_with_no_atom_moved_eV": 3.78, "element_as": "Si (space group Fd-3m)", "change_of_net_moment_muB": 0.0}, "ground_state": {"method": "r²SCAN+rVV10", "program": "dft", "energy_above_hull_meV_per_atom": 19, "magnetic_order": "none"}, "notes_on_the_results": {"notes": ["The energy with no atom moved is rough, since it adds the gain by relaxing as found on the relaxation's coarser k-points.", "Relaxing moves the nearest atoms: 4 Co by under 0.01 Å.", "The final run's finer k-points raised the vacancy's energy by 0.12 eV, which is included. A learned potential (PET-OMat) gave DFT its first guess, and found no other low minimum by pushing the atoms around this vacancy."]}, "run_times": {"this_property": ["The learned potential PET-OMat, relaxations of a supercell with a vacancy (47 atoms, 1 defect position): 29 s on 16 vCPUs (AMD EPYC).", "r²SCAN+rVV10 relaxation in a fixed cell, 2 runs (16 k-points): 20 s (48 atoms, 4 steps) and 23 s (47 atoms, 5 steps) on 16 vCPUs (AMD EPYC).", "r²SCAN+rVV10 single point, 4 runs (47 atoms): from 15 s (16 k-points) to 79 s (16 k-points, spin-polarised) on 16 vCPUs (AMD EPYC), summing to 3.6 min.", "r²SCAN+rVV10 single point, 2 runs (6 atoms): 4 s (128 k-points) and 17 s (1,536 k-points) on 4 vCPUs (AMD EPYC).", "Together these used 79 vCPU-minutes.", "Its runs, timed or not, include those on the perfect crystal, but not any shared ones behind its element's energy."]}}